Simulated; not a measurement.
{"material": "Al0.67Sc0.33N with La on 4.17% of the cation sites, stress-free", "series": ["Wurtzites with 2 La on cation sites, in a cell of 48 formula units, stress-free: the host changes", "Al0.67Sc0.33N with 2 X on cation sites, in a cell of 48 formula units, stress-free: the element X changes", "Al0.67Sc0.33N with n La on cation sites, in a cell of 48 formula units, stress-free: the number n changes"], "method": "Plane-wave PAW DFT in our DFT code, with static nuclei, in a neutral periodic cell of 48 formula units, Al30Sc16La2N48. Structures were searched with the learned potential PET-MAD, which also proposed the steps, and relaxed on r²SCAN+rVV10's forces at the k-point (¼, ¼, ¼). Values in r²SCAN, PBEsol and LDA are each relaxed again in that functional, on its own lattice, and HSE06's are single points on the r²SCAN+rVV10 structures. Energies, gaps and charges are taken on four k-points that include Γ, after a search for lower electronic states, which also tries spin in the main method, and in the others if the gap is narrow. A gap is between the last filled and the first empty level there, a defect's included. The smooth cutoff is centred at 570 eV, or 510 eV in HSE06. The cell's size and c/a are free, and it keeps its hexagonal or cubic shape. The cations are in one fixed quasi-random arrangement. Coordinations are Hoppe's effective ones, with their weighted bond lengths. The layered structure is the wurtzite's own cell, relaxed with each column's mean buckling held at zero, so it needn't be a minimum. Rock salt and zinc blende have a quasi-random arrangement of their own. Two cells' levels are lined up by the mean electrostatic potential at their N atoms. There is no vibrational, surface or interface energy.", "known_errors": ["The checks against measurements give mean differences, for r²SCAN+rVV10 unless another method is named. Our marks were set beforehand. A value's is in brackets, and changes between compositions or stresses have to be within 50% of their size, with 80% going the right way.", "The lattice constant a, against AlScN and GaScN films: 0.8% off on 13 values (mark 1%); the changes are 31% off; 9 of 9 go the right way. This met our marks.", "The ratio c/a, against AlScN, AlBN, GaScN and ZnMgO films: 0.9% off on 20 values (mark 1.5%); the changes are 33% off; 12 of 12 go the right way. This met our marks.", "The HSE06 gap, against AlScN, AlBN, AlYN and ZnMgO films: 12% off on 13 values (mark 10%); the changes are 39% off; 7 of 8 go the right way. This missed our marks.", "The dopant's share past which rock salt is lower than wurtzite, against where it first appears in films: 33% off on 4 values (mark 25%). This missed our marks. It's 49% against 35 to 40% in AlScN, 37% against 58% in ZnMgO, and 19% against 30% in AlCrN.", "Other dopants weren't checked, nor the effects of vacancies or strain.", "VASP's r²SCAN+rVV10 differs by 1% on 7 energies (of 339 meV per formula unit on average).", "In undoped crystals, on 33 energies (of 350 meV per formula unit on average), the differences from the RPA are 3% for r²SCAN+rVV10, 5% for r²SCAN, 9% for PBEsol, 6% for LDA and 4% for HSE06.", "A doped cell's stress-free phases are searched twice, the second time harder. So a lower form may remain.", "Another quasi-random arrangement of the dopants changed 36 energies between phases by 5% on average, and 27 meV per formula unit at most."], "energy_over_the_wurtzite_phase_meV_per_formula_unit": {"layered hexagonal (held flat)": {"r²SCAN+rVV10": 129.4, "r²SCAN": 138.6, "PBEsol": 91.0, "LDA": 86.4, "HSE06": 125.3, "methods_agree_on_the_sign": "yes"}, "rock salt": {"r²SCAN+rVV10": 218.4, "r²SCAN": 262.0, "PBEsol": 134.1, "LDA": 118.8, "HSE06": 226.2, "methods_agree_on_the_sign": "yes"}, "zinc blende": {"r²SCAN+rVV10": 121.8, "r²SCAN": 119.8, "PBEsol": 117.0, "LDA": 122.1, "HSE06": 124.8, "methods_agree_on_the_sign": "yes"}}, "lowest_of_these": {"r²SCAN+rVV10": "wurtzite", "r²SCAN": "wurtzite", "PBEsol": "wurtzite", "LDA": "wurtzite", "HSE06": "wurtzite"}, "changes": {"from": "AlN with Sc on 33.3% of the cation sites, stress-free", "the layered hexagonal (held flat) phase's energy over the wurtzite phase's, in meV per formula unit": {"r²SCAN+rVV10": 53.8, "r²SCAN": 52.3, "PBEsol": 50.3, "LDA": 55.4, "HSE06": 51.2, "methods_agree_on_the_sign": "yes"}, "the rock salt phase's energy over the wurtzite phase's, in meV per formula unit": {"r²SCAN+rVV10": 116.5, "r²SCAN": 114.6, "PBEsol": 107.7, "LDA": 115.5, "HSE06": 117.2, "methods_agree_on_the_sign": "yes"}, "the zinc blende phase's energy over the wurtzite phase's, in meV per formula unit": {"r²SCAN+rVV10": 18.2, "r²SCAN": 17.7, "PBEsol": 18.1, "LDA": 18.9, "HSE06": 17.9, "methods_agree_on_the_sign": "yes"}, "the wurtzite phase's gap, in eV": {"r²SCAN+rVV10": -0.48, "r²SCAN": -0.49, "PBEsol": -0.41, "LDA": -0.38, "HSE06": -0.49, "methods_agree_on_the_sign": "yes"}, "the wurtzite phase's last filled and first empty levels, in eV": {"HSE06": [0.39, -0.1]}}, "phases": {"wurtzite": {"search": "PET-MAD relaxed 51 starts, of which 51 kept this phase, and r²SCAN+rVV10 refined 2.", "r²SCAN+rVV10": {"a_A": 3.297, "c_A": 5.04, "c_over_a": 1.529, "mean_u": 0.3965, "least_and_most_buckling_of_a_column_A": [0.14, 0.66], "volume_per_cation_site_A3": 23.73, "by_element": {"Al": {"coordination": 4.0, "bond_A": 1.913, "bader_charge_e": 2.49}, "Sc": {"coordination": 4.0, "bond_A": 2.085, "bader_charge_e": 1.88}, "La": {"coordination": 4.1, "bond_A": 2.335, "bader_charge_e": 1.79}, "N": {"coordination": 3.7, "bond_A": 1.957, "bader_charge_e": -2.26}}}, "r²SCAN": {"a_A": 3.3, "c_A": 5.058}, "PBEsol": {"a_A": 3.304, "c_A": 5.015}, "LDA": {"a_A": 3.279, "c_A": 4.962}, "gap_eV": {"r²SCAN+rVV10": 3.22, "r²SCAN": 3.26, "PBEsol": 2.78, "LDA": 2.76, "HSE06": 4.09}}, "layered hexagonal (held flat)": {"r²SCAN+rVV10": {"a_A": 3.465, "c_A": 4.376, "c_over_a": 1.263, "mean_u": 0.5, "least_and_most_buckling_of_a_column_A": [0.0, 0.0], "volume_per_cation_site_A3": 22.75, "by_element": {"Al": {"coordination": 4.3, "bond_A": 1.976, "bader_charge_e": 2.5}, "Sc": {"coordination": 4.8, "bond_A": 2.121, "bader_charge_e": 1.88}, "La": {"coordination": 4.9, "bond_A": 2.323, "bader_charge_e": 1.76}, "N": {"coordination": 4.3, "bond_A": 2.023, "bader_charge_e": -2.26}}}, "r²SCAN": {"a_A": 3.47, "c_A": 4.384}, "PBEsol": {"a_A": 3.47, "c_A": 4.356}, "LDA": {"a_A": 3.444, "c_A": 4.316}, "gap_eV": {"r²SCAN+rVV10": 1.64, "r²SCAN": 1.67, "PBEsol": 1.24, "LDA": 1.15, "HSE06": 2.45}, "last_filled_and_first_empty_levels'_shifts_from_the_wurtzite_phase_eV": {"HSE06": [0.96, -0.68]}}, "rock salt": {"search": "PET-MAD relaxed 51 starts, of which 51 kept this phase, and r²SCAN+rVV10 refined 2.", "r²SCAN+rVV10": {"a_A": 4.287, "volume_per_cation_site_A3": 19.69, "by_element": {"Al": {"coordination": 5.6, "bond_A": 2.079, "bader_charge_e": 2.51}, "Sc": {"coordination": 5.8, "bond_A": 2.181, "bader_charge_e": 1.9}, "La": {"coordination": 5.9, "bond_A": 2.331, "bader_charge_e": 1.75}, "N": {"coordination": 5.5, "bond_A": 2.114, "bader_charge_e": -2.27}}}, "r²SCAN": {"a_A": 4.294}, "PBEsol": {"a_A": 4.282}, "LDA": {"a_A": 4.247}, "gap_eV": {"r²SCAN+rVV10": 1.37, "r²SCAN": 1.42, "PBEsol": 0.93, "LDA": 0.88, "HSE06": 2.19}, "last_filled_and_first_empty_levels'_shifts_from_the_wurtzite_phase_eV": {"HSE06": [1.0, -0.9]}}, "zinc blende": {"search": "PET-MAD relaxed 51 starts, of which 51 kept this phase, and r²SCAN+rVV10 refined 2.", "r²SCAN+rVV10": {"a_A": 4.579, "volume_per_cation_site_A3": 24.01, "by_element": {"Al": {"coordination": 4.0, "bond_A": 1.917, "bader_charge_e": 2.48}, "Sc": {"coordination": 4.0, "bond_A": 2.079, "bader_charge_e": 1.86}, "La": {"coordination": 4.0, "bond_A": 2.312, "bader_charge_e": 1.78}, "N": {"coordination": 3.7, "bond_A": 1.961, "bader_charge_e": -2.24}}}, "r²SCAN": {"a_A": 4.586}, "PBEsol": {"a_A": 4.579}, "LDA": {"a_A": 4.542}, "gap_eV": {"r²SCAN+rVV10": 2.75, "r²SCAN": 2.78, "PBEsol": 2.33, "LDA": 2.32, "HSE06": 3.54}, "last_filled_and_first_empty_levels'_shifts_from_the_wurtzite_phase_eV": {"HSE06": [0.02, -0.53]}}}, "r²SCAN+rVV10_structure_of_the_wurtzite_phase": {"cell_A": [[9.892, 0.0, 0.0], [0.0, 11.422, 0.0], [0.0, 0.0, 10.081]], "fractional_positions": {"Al": "0.9993 0.0113 0.0018; 0.1689 0.2427 0.9992; 0.0015 0.1574 0.2519; 0.9962 0.0029 0.5008; 0.1539 0.2527 0.5042; 0.9984 0.1576 0.7504; 0.1669 0.4105 0.7577; 0.1647 0.9297 0.2516; 0.9957 0.4947 0.5221; 0.9994 0.6687 0.7476; 0.1649 0.9263 0.7539; 0.3359 0.1714 0.2619; 0.5035 0.4107 0.2590; 0.5117 0.2496 0.4993; 0.3404 0.4941 0.0097; 0.5011 0.7490 0.9983; 0.5081 0.9229 0.2574; 0.5122 0.7532 0.5046; 0.5010 0.9136 0.7455; 0.8340 0.2406 0.0123; 0.6653 0.1613 0.2587; 0.6720 0.9966 0.5030; 0.8343 0.2373 0.4958; 0.6730 0.1510 0.7434; 0.6556 0.5018 0.0132; 0.8296 0.9285 0.2542; 0.6684 0.5062 0.4978; 0.8278 0.7528 0.5229; 0.6610 0.6737 0.7535; 0.8393 0.9245 0.7469", "Sc": "0.1648 0.4018 0.2432; 0.0014 0.4925 0.9874; 0.1690 0.7608 0.9777; 0.1668 0.7575 0.5193; 0.3349 0.0017 0.0072; 0.5059 0.2531 0.9986; 0.3359 0.0001 0.4805; 0.3328 0.1659 0.7325; 0.4948 0.4178 0.7411; 0.3402 0.6756 0.2364; 0.3309 0.4960 0.4861; 0.3421 0.6622 0.7508; 0.6694 0.0001 0.9943; 0.8262 0.4063 0.2376; 0.8278 0.7600 0.9753; 0.6627 0.6781 0.2444", "La": "0.9967 0.6795 0.2581; 0.8139 0.3976 0.7509", "N": "0.9975 0.0005 0.1931; 0.1679 0.2255 0.1893; 0.0004 0.1634 0.4399; 0.1447 0.4118 0.4497; 0.0051 0.9985 0.6888; 0.1460 0.2532 0.6929; 0.9990 0.1741 0.9427; 0.1863 0.4044 0.9509; 0.9995 0.4891 0.1885; 0.1829 0.7796 0.1835; 0.9883 0.6616 0.4989; 0.1490 0.9227 0.4376; 0.0147 0.5042 0.7166; 0.1629 0.7603 0.7276; 0.9980 0.6663 0.9431; 0.1564 0.9402 0.9388; 0.3399 0.0076 0.2269; 0.5031 0.2473 0.2097; 0.3315 0.1870 0.4558; 0.5169 0.4103 0.4479; 0.3339 0.9869 0.6912; 0.5224 0.2415 0.6887; 0.3303 0.1706 0.9394; 0.5014 0.4262 0.9481; 0.3441 0.4897 0.2045; 0.5012 0.7732 0.1837; 0.3460 0.6778 0.4533; 0.5196 0.9108 0.4439; 0.3161 0.4903 0.6902; 0.5119 0.7580 0.6912; 0.3451 0.6557 0.9618; 0.4984 0.9042 0.9332; 0.6650 0.0055 0.2035; 0.8331 0.2256 0.1992; 0.6676 0.1596 0.4453; 0.8314 0.4114 0.4694; 0.6665 0.9918 0.6945; 0.8357 0.2078 0.6776; 0.6812 0.1716 0.9312; 0.8132 0.4059 0.9912; 0.6497 0.5006 0.2001; 0.8163 0.7806 0.1784; 0.6750 0.6716 0.4520; 0.8359 0.9156 0.4495; 0.6464 0.5257 0.6814; 0.8295 0.7563 0.7150; 0.6531 0.6583 0.9443; 0.8488 0.9362 0.9308"}}, "run_times": ["one phase's search with PET-MAD, and its r²SCAN+rVV10 relaxations in our DFT code, 6 runs (96 atoms): 107 to 237 s each on 8 vCPUs (AMD EPYC).", "one route's r²SCAN+rVV10 relaxations and elastic bands in our DFT code, with starts and steps from PET-MAD (96 atoms): 654 s on 8 vCPUs (AMD EPYC).", "r²SCAN+rVV10 single points in our DFT code, with a search for lower electronic states and Bader charges (96 atoms): 387 s on 16 vCPUs (AMD EPYC).", "the phases, bands and saddle relaxed again in r²SCAN, in our DFT code, with steps from PET-MAD (96 atoms): 744 s on 8 vCPUs (AMD EPYC).", "r²SCAN single points in our DFT code, with a search for lower electronic states (96 atoms): 109 s on 16 vCPUs (AMD EPYC).", "the phases, bands and saddle relaxed again in PBEsol, in our DFT code, with steps from PET-MAD (96 atoms): 519 s on 8 vCPUs (AMD EPYC).", "PBEsol single points in our DFT code, with a search for lower electronic states (96 atoms): 49 s on 16 vCPUs (AMD EPYC).", "the phases, bands and saddle relaxed again in LDA, in our DFT code, with steps from PET-MAD (96 atoms): 547 s on 8 vCPUs (AMD EPYC).", "LDA single points in our DFT code, with a search for lower electronic states (96 atoms): 52 s on 16 vCPUs (AMD EPYC).", "HSE06 single points in our DFT code, with a search for lower electronic states (96 atoms): 57 s on one H200."]}